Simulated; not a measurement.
{"formula": "TaNi5", "space_group": "Cmmm", "property": "relaxed structure and formation energy", "method": {"name": "r²SCAN", "program": "dft", "known_error": "On alloys and other crystals with few anions or none in our tests, it missed measured formation enthalpies by 0.05 eV per atom and volumes by 1.5% on average. Its competing phases and elements may have used any of our builds. Put on one zero, their energies agreed within 0.13 meV per atom in nine of ten, but about one magnetic run in fifty ended in another state."}, "notes": ["A learned potential took the relaxation's first steps, and DFT finished it. No distortion of lower symmetry was looked for, except any that an order of spins or orbitals brings, so the crystal may be unstable against one.", "The values with spin–orbit coupling rest on a further run, with no atom moved. All the others leave it out.", "The hull is built from a list of measured and predicted phases of these elements, in the same method. Most of those were relaxed by a learned potential and then loosely by DFT, which in a few left the potential's cell as it was.", "In our tests the cohesive energies of 22 transition metals missed by 0.4 eV per atom on average, and a compound carries its elements' errors in proportion.", "The states at the Fermi level are averaged over about 0.1 eV.", "A label such as Ni1 counts that element's sites, in the structure's order.", "The formation energy is relative to bcc Ta and ferromagnetic fcc Ni.", "Our list of phases has no other structure of this formula, so none was compared."], "values": {"formation_energy_eV_per_atom": -0.2, "energy_above_hull_meV_per_atom": 28, "cohesive_energy_eV_per_atom": 5.4, "band_gap_eV": 0.0, "states_at_fermi_level_per_eV_per_atom": 0.72, "unenhanced_sommerfeld_coefficient_mJ_per_K2_per_mol_of_atoms": 1.7, "density_g_per_cm3": 11.43, "volume_Å3_per_atom": 11.49, "magnetic_order": "none", "formation_energy_with_spin_orbit_eV_per_atom": -0.203, "band_gap_with_spin_orbit_eV": 0.0, "states_at_fermi_level_with_spin_orbit_per_eV_per_atom": 0.72, "dimensions_of_bonding": 3, "is_polar": false, "nearest_neighbours_Å": {"Ni–Ni": 2.46, "Ta–Ni": 2.52}, "neighbours": {"Ta": "12 Ni (4 at 2.52, 4 at 2.55 and 4 at 2.56 Å) [cuboctahedron]", "Ni1": "8 Ni (4 at 2.53 and 4 at 2.55 Å) and 4 Ta at 2.55 Å [cuboctahedron]", "Ni2": "10 Ni at 2.49 to 2.55 Å and 2 Ta at 2.52 Å [cuboctahedron]", "Ni3": "10 Ni (2 at 2.46, 2 at 2.49 and 6 at 2.55 Å) and 2 Ta at 2.56 Å [cuboctahedron]"}, "shortest_distances_of_other_pairs_Å": {"Ta–Ta": 3.59}, "lowest_mixture_of_other_formulas": [{"formula": "TaNi3", "space_group": "I4/mmm", "share_of_atoms": 0.667, "formation_energy_eV_per_atom": -0.341, "structure_is_from": "the Materials Project"}, {"formula": "Ni", "share_of_atoms": 0.333}], "energy_above_that_mixture_meV_per_atom": 28}, "structure": {"cell": {"a": 3.594, "b": 10.605, "c": 3.617}, "sites": [["Ta", "2a", 0, 0, 0], ["Ni", "2c", 0.5, 0, 0.5], ["Ni", "4i", 0, 0.3329, 0], ["Ni", "4j", 0, 0.1711, 0.5]], "relaxed_in": "r²SCAN", "before_relaxation": {"source": "a calculated one from the Alexandria database", "space_group": "Cmmm", "cell": {"a": 3.641, "b": 10.732, "c": 3.653}, "sites": [["Ta", "2a", 0, 0, 0], ["Ni", "2c", 0.5, 0, 0.5], ["Ni", "4i", 0, 0.3334, 0], ["Ni", "4j", 0, 0.1707, 0.5]]}}, "notes_on_the_results": {"notes": ["The relaxed crystal is itself among the listed phases, one from Alexandria.", "No lower state came from starting with parallel or opposed spins."]}, "run_times": {"relaxation_and_ground_state": ["The learned potential PET-OMat, first guess at the structure, which DFT may not use (6 atoms): 13 s on 4 vCPUs (Intel Xeon).", "r²SCAN single point, 10 runs: from 5 s (6 atoms, 600 k-points, light settings) to 24 s (6 atoms, 1,344 k-points) on 4 vCPUs, summing to 2.1 min.", "r²SCAN single point (12 atoms, 300 k-points, spin-polarised, light settings): 10 s on 16 vCPUs (AMD EPYC).", "r²SCAN single point, 2 runs (12 atoms, 240 k-points, spin-polarised, light settings): 3 s each on one H100 GPU.", "r²SCAN relaxation (6 atoms, 540 k-points, 6 steps): 10 s on 4 vCPUs (Intel Xeon 6975P-C).", "r²SCAN single point with band energies (6 atoms, 648 k-points, bands at 492 k-points): 14 s on 4 vCPUs (Intel Xeon 6975P-C).", "r²SCAN single point with density of states (6 atoms, 288 k-points, 2,304-point k-mesh for the density of states): 17 s on 4 vCPUs (AMD EPYC).", "r²SCAN+SOC single point with density of states (6 atoms, 288 k-points, 2,304-point k-mesh for the density of states): 27 s on 16 vCPUs (AMD EPYC).", "Together these used 22 vCPU-minutes and 6 s of an H100."]}}